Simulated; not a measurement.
{"formula": "C15H15ClN2O3", "space_group": "P-1", "property": "electric field gradients and quadrupole couplings", "method": {"name": "r²SCAN+rVV10", "program": "dft", "known_error": "In our tests on 74 crystals, 83 quadrupole couplings of various elements lay typically 10% from the measured ones, and within 25% four times in five, though small ones can be far off."}, "notes": ["The gradients are for atoms at rest. Vzz is the tensor's principal value of largest size. A coupling is the size of eQVzz/h, for the isotope's tabulated quadrupole moment Q (Stone, IAEA, INDC(NDS)-0833, 2021). A site's number counts its element's sites in the structure's order.", "Our tests had no ²H, and no ¹⁴N in a molecule. Where water or a CH₃, NH₃ or NH₄ group turns, a measured coupling is an average, and can be far smaller.", "The remaining notes are on the crystal's structure and ground state.", "In a crystal of molecules, the gap in r²SCAN+rVV10 was typically 35 to 45% narrower than by G₀W₀ in our tests."], "caution": "Some of these results are doubtful; see the notes after them.", "structure": {"cell": {"a": 6.131, "b": 10.46, "c": 11.977, "alpha": 106.09, "beta": 98.75, "gamma": 106.2}, "sites": [["C", "2i", 0.0031, 0.3235, -0.0078], ["C", "2i", 0.0139, 0.9549, 0.8148], ["C", "2i", 0.0172, 0.8747, 0.597], ["C", "2i", 0.0864, 1.0016, 0.7119], ["C", "2i", 0.0671, 0.4908, 0.2304], ["C", "2i", 0.1497, 0.6101, 0.8323], ["C", "2i", 0.1787, 0.6928, 0.9502], ["C", "2i", 0.2186, 0.4234, 0.0558], ["C", "2i", 0.2479, 0.1291, 0.218], ["C", "2i", 0.2472, 0.2082, 0.4367], ["C", "2i", 0.2533, 0.5074, 0.175], ["C", "2i", 0.3063, 0.3341, 0.5505], ["C", "2i", 0.3184, 0.2553, 0.3334], ["C", "2i", 0.4887, 0.6073, 0.2369], ["C", "2i", 0.5104, 0.1902, 0.5898], ["H", "2i", 0.0044, 0.0783, 0.6973], ["H", "2i", 0.0254, 0.7398, 0.1006], ["H", "2i", 0.0577, 0.0465, 0.896], ["H", "2i", 0.0644, 0.9068, 0.5219], ["H", "2i", 0.1141, 0.8889, 0.836], ["H", "2i", 0.1086, 0.8015, 0.6095], ["H", "2i", 0.0888, 0.5547, 0.3223], ["H", "2i", 0.2942, 0.624, 0.7898], ["H", "2i", 0.2757, 0.0558, 0.7345], ["H", "2i", 0.2292, 0.3294, 0.3214], ["H", "2i", 0.294, 0.1664, 0.1452], ["H", "2i", 0.3616, 0.4357, 0.0126], ["H", "2i", 0.3489, 0.0595, 0.2281], ["H", "2i", 0.3795, 0.03, 0.4245], ["H", "2i", 0.507, 0.3132, 0.3592], ["O", "2i", 0.228, 0.4299, 0.5657], ["O", "2i", 0.3469, 0.3715, 0.8078], ["O", "2i", 0.363, 0.852, 0.3504], ["N", "2i", 0.3881, 0.1292, 0.4749], ["N", "2i", 0.4682, 0.3181, 0.6355], ["Cl", "2i", 0.4468, 0.8207, 0.0284]], "relaxed_in": "r²SCAN+rVV10", "starting_structure": "a measured one from the Crystallography Open Database"}, "values": {"sites": {"C1": {"Vzz_1e21_V_per_m2": 2.68, "asymmetry": 0.32}, "C2": {"Vzz_1e21_V_per_m2": -0.43, "asymmetry": 0.35}, "C3": {"Vzz_1e21_V_per_m2": 1.05, "asymmetry": 0.37}, "C4": {"Vzz_1e21_V_per_m2": 0.67, "asymmetry": 0.96}, "C5": {"Vzz_1e21_V_per_m2": 3.6, "asymmetry": 0.1}, "C6": {"Vzz_1e21_V_per_m2": 2.51, "asymmetry": 0.28}, "C7": {"Vzz_1e21_V_per_m2": -3.87, "asymmetry": 0.32}, "C8": {"Vzz_1e21_V_per_m2": 3.71, "asymmetry": 0.16}, "C9": {"Vzz_1e21_V_per_m2": -0.56, "asymmetry": 0.96}, "C10": {"Vzz_1e21_V_per_m2": 2.81, "asymmetry": 0.21}, "C11": {"Vzz_1e21_V_per_m2": 1.86, "asymmetry": 0.76}, "C12": {"Vzz_1e21_V_per_m2": 3.54, "asymmetry": 0.84}, "C13": {"Vzz_1e21_V_per_m2": 1.11, "asymmetry": 0.49}, "C14": {"Vzz_1e21_V_per_m2": -3.56, "asymmetry": 0.81}, "C15": {"Vzz_1e21_V_per_m2": 2.27, "asymmetry": 0.92}, "H1": {"Vzz_1e21_V_per_m2": 2.66, "asymmetry": 0.02, "isotope": "2H", "quadrupole_coupling_size_MHz": 0.184, "highest_NQR_line_MHz": 0.139}, "H2": {"Vzz_1e21_V_per_m2": 2.84, "asymmetry": 0.06, "isotope": "2H", "quadrupole_coupling_size_MHz": 0.196, "highest_NQR_line_MHz": 0.15}, "H3": {"Vzz_1e21_V_per_m2": 2.75, "asymmetry": 0.02, "isotope": "2H", "quadrupole_coupling_size_MHz": 0.19, "highest_NQR_line_MHz": 0.144}, "H4": {"Vzz_1e21_V_per_m2": 2.71, "asymmetry": 0.04, "isotope": "2H", "quadrupole_coupling_size_MHz": 0.188, "highest_NQR_line_MHz": 0.142}, "H5": {"Vzz_1e21_V_per_m2": 2.71, "asymmetry": 0.02, "isotope": "2H", "quadrupole_coupling_size_MHz": 0.187, "highest_NQR_line_MHz": 0.141}, "H6": {"Vzz_1e21_V_per_m2": 2.69, "asymmetry": 0.02, "isotope": "2H", "quadrupole_coupling_size_MHz": 0.186, "highest_NQR_line_MHz": 0.141}, "H7": {"Vzz_1e21_V_per_m2": 2.83, "asymmetry": 0.05, "isotope": "2H", "quadrupole_coupling_size_MHz": 0.196, "highest_NQR_line_MHz": 0.149}, "H8": {"Vzz_1e21_V_per_m2": 2.9, "asymmetry": 0.05, "isotope": "2H", "quadrupole_coupling_size_MHz": 0.2, "highest_NQR_line_MHz": 0.153}, "H9": {"Vzz_1e21_V_per_m2": 2.73, "asymmetry": 0.02, "isotope": "2H", "quadrupole_coupling_size_MHz": 0.189, "highest_NQR_line_MHz": 0.143}, "H10": {"Vzz_1e21_V_per_m2": 2.72, "asymmetry": 0.02, "isotope": "2H", "quadrupole_coupling_size_MHz": 0.188, "highest_NQR_line_MHz": 0.142}, "H11": {"Vzz_1e21_V_per_m2": 2.75, "asymmetry": 0.03, "isotope": "2H", "quadrupole_coupling_size_MHz": 0.19, "highest_NQR_line_MHz": 0.144}, "H12": {"Vzz_1e21_V_per_m2": 2.89, "asymmetry": 0.03, "isotope": "2H", "quadrupole_coupling_size_MHz": 0.2, "highest_NQR_line_MHz": 0.152}, "H13": {"Vzz_1e21_V_per_m2": 2.68, "asymmetry": 0.02, "isotope": "2H", "quadrupole_coupling_size_MHz": 0.185, "highest_NQR_line_MHz": 0.14}, "H14": {"Vzz_1e21_V_per_m2": 2.79, "asymmetry": 0.22, "isotope": "2H", "quadrupole_coupling_size_MHz": 0.193, "highest_NQR_line_MHz": 0.155}, "H15": {"Vzz_1e21_V_per_m2": 2.69, "asymmetry": 0.05, "isotope": "2H", "quadrupole_coupling_size_MHz": 0.186, "highest_NQR_line_MHz": 0.142}, "O1": {"Vzz_1e21_V_per_m2": -15.0, "asymmetry": 0.02, "isotope": "17O", "quadrupole_coupling_size_MHz": 9.27, "highest_NQR_line_MHz": 2.78}, "O2": {"Vzz_1e21_V_per_m2": -17.2, "asymmetry": 0.32, "isotope": "17O", "quadrupole_coupling_size_MHz": 10.6, "highest_NQR_line_MHz": 3.13}, "O3": {"Vzz_1e21_V_per_m2": -12.1, "asymmetry": 0.73, "isotope": "17O", "quadrupole_coupling_size_MHz": 7.47, "highest_NQR_line_MHz": 2.07}, "N1": {"Vzz_1e21_V_per_m2": -8.15, "asymmetry": 0.32, "isotope": "14N", "quadrupole_coupling_size_MHz": 4.03, "highest_NQR_line_MHz": 3.34}, "N2": {"Vzz_1e21_V_per_m2": -7.66, "asymmetry": 0.12, "isotope": "14N", "quadrupole_coupling_size_MHz": 3.79, "highest_NQR_line_MHz": 2.95}, "Cl": {"Vzz_1e21_V_per_m2": 34.6, "asymmetry": 0.18, "Vzz_axis": "towards a neighbouring C", "isotope": "35Cl", "quadrupole_coupling_size_MHz": 68.3, "highest_NQR_line_MHz": 34.3}}}, "ground_state": {"method": "r²SCAN+rVV10", "program": "dft", "energy_above_hull_meV_per_atom": 203, "magnetic_order": "none"}, "notes_on_the_results": {"notes": ["By Löwdin's projections, Cl's p orbital along the axis of Vzz holds 1.27 electrons, and the two across it 1.93 each on average. These counts move charge from anions to cations, so they compare only between sites with like neighbours, and to about 0.03 electron. In our tests such counts followed large changes of a gradient, but not always those of about 10%.", "Where the asymmetry is near 1, Vzz's sign and axis say little.", "The remaining notes are on the crystal's structure and ground state.", "Its volume ends 7% smaller than in the measured structure from which it began. The calculation leaves out thermal and zero-point expansion."]}, "run_times": {"this_property": ["r²SCAN+rVV10 single point with electric field gradients (72 atoms, 72 k-points): 26 s on 16 vCPUs (AMD EPYC).", "r²SCAN+rVV10 single point (72 atoms, 72 k-points): 40 s on 16 vCPUs (AMD EPYC).", "Together these used 18 vCPU-minutes."]}}